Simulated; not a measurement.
{"formula": "Ce5Sb3", "space_group": "P6_3/mcm", "property": "magnetic moments under pressure", "method": {"name": "r²SCAN+rVV10, from cells of slightly less and more volume with the shape and atoms relaxed, at 0 K", "program": "dft", "known_error": "In our tests of r²SCAN on three strongly magnetic metals, the net moment's fall with pressure was within 12% of the measured one in two of them, but three times too small in YFe₂, and in 29 crystals whose d ln m/d ln V was 1 or more, another meta-GGA found no magnetic order in half, and typically differed by a factor of two in the rest."}, "notes": ["The values leave out spin–orbit coupling.", "The remaining notes are on the crystal's structure and ground state.", "r²SCAN leaves the 4f electron of trivalent Ce at the Fermi level, which can make an insulator a metal. A partly filled 4f shell has several states in r²SCAN, and a calculation can end in one that is up to 0.1 eV per atom above the lowest.", "r²SCAN+rVV10 can give a metal moments that are too large, or that the real one lacks, and can choose the wrong order."], "caution": "Some of these results are doubtful; see the notes after them.", "values": {"log_moment_slope_with_log_volume": null, "hydrostatic_bulk_modulus_GPa": null}, "structure": {"cell": {"a": 9.42, "c": 6.449}, "sites": [["Ce", "4d", "1/3", "2/3", 0], ["Ce", "6g", 0.2544, 0, 0.25], ["Sb", "6g", 0.6163, 0, 0.25]], "relaxed_in": "r²SCAN+rVV10", "starting_structure": "a calculated one from the Materials Project"}, "ground_state": {"method": "r²SCAN+rVV10", "program": "dft", "energy_above_hull_meV_per_atom": 33, "magnetic_order": "ferrimagnetic"}, "notes_on_the_results": {"notes": ["Under pressure the energy jumps in a strained cell, as it does where the electrons end in another state, so no slope is given.", "Its elastic constants didn't settle whether the structure is mechanically stable, and these results are for it with its symmetry kept."]}, "run_times": {"this_property": ["r²SCAN+rVV10 relaxation in a fixed cell, with its SCF unconverged (16 atoms, 216 k-points, spin-polarised): 16 min on 16 vCPUs (Intel Xeon).", "r²SCAN+rVV10 relaxation in a fixed cell (16 atoms, 216 k-points, spin-polarised, 3 steps): 17 min on 32 vCPUs (AMD EPYC).", "Together these used 14 vCPU-hours."]}}